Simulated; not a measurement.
{"title": "On GaF₃(01-12) at its fivefold site, one Ga atom takes 2 NMe₃", "sort": "ligand addition", "process": "A model of a step in thermal atomic layer etching. Materials and reagents are varied systematically, so this pair needn't be a known or workable etch.", "surface": "GaF₃(01-12) at its fivefold site. The reacting atom is one of the top Ga atoms, chosen for its low coordination. It starts with 5 F as neighbours, of which no F is terminal.", "notation": "Each energy is that of its equation's right side less the left, so it's negative where energy is released. What isn't in square brackets is a gas. NMe₃ is trimethylamine.", "series": [{"series": "On fluorides and fluorinated surfaces, a metal atom takes 2 NMe₃", "what_changes": "the surface", "here": "GaF₃(01-12) at its fivefold site"}, {"series": "On GaF₃(01-12) at its fivefold site, one Ga atom takes 2 of a neutral base", "what_changes": "the ligand", "here": "NMe₃"}, {"series": "On GaF₃(01-12) at its fivefold site, one Ga atom takes one NMe₃ after another", "what_changes": "their number", "here": 2}], "method": {"slab": "The slab was cut from the crystal, at r²SCAN+rVV10's lattice, as a stoichiometric and nonpolar one whose ending the learned potential PET-MAD chose. Both its sides were relaxed in r²SCAN+rVV10 before its lowest atoms were held. For this record DFT relaxed all but the 56 held atoms of the slab's 192 (Ga₄₈F₁₄₄), in a periodic cell of 14.21 by 14.21 Å at 86° (2.01 nm²) that is 30 Å high.", "dft": "Plane-wave PAW DFT in our DFT code, with a cutoff of 570 eV (around which the plane waves fade out), the Γ point alone, Gaussian smearing of 0.02 eV and a dipole correction. Each gas is one molecule in a box, at the same cutoff. Structures were converged on r²SCAN+rVV10's own forces, to 0.03 eV/Å unless a doubt says otherwise, by our optimiser, in which a learned potential only chooses the next point. Each energy is then a single point with a search for lower electronic states, magnetic ones included. The values in HSE06-D3(BJ), rev-vdW-DF2, RPBE and ωB97M-V are such single points on r²SCAN+rVV10's structures, and not those methods' own minima or saddles. RPBE has no dispersion term, so can put a state that dispersion binds, as it does a large adsorbed molecule, far too high.", "search": "Each changed surface was searched with the potential PET-MAD-S 1.6, learned from r²SCAN without spin, with D3(BJ) added, in 144 to 624 relaxations from random starts, short hot dynamics, ligands placed anew and hops of anions. Only forms in which every ligand is whole and bonded to the reacting atom, and no other metal atom has moved by over 1.6 Å, were counted. Those counts include a deeper search, from new starts and with more moves of anions, for the surface with 2 NMe₃ on its Ga atom and the surface without its Ga atom and 3 F. The vacancy was also searched without the limit on moves. More starts were then made from these states' forms and their relatives' (with other ligands, or more or fewer, on this slab or a like one), and most were first relaxed and ranked with a second learned potential. Such a start led DFT to the given form of [the surface with 2 NMe₃ on its Ga atom] and [the surface without its Ga atom and 3 F, with its other metal atoms free to change sites]. This record's counts and times leave out that ranking, and the starts that weren't kept. Molecules' shapes and spins were searched with the learned potential OrbMol-v2. DFT relaxed the lowest one or few of each, and its own lowest is given. A lower form may exist.", "crystal": "The bulk crystal is GaF₃ in the space group R-3c, relaxed in r²SCAN+rVV10, with a 5×5×5 mesh of k-points."}, "known_errors": ["This sort of step hasn't been checked against measurements on surfaces.", "A search with twice the effort and another seed led DFT to a form of one of the changed surfaces over 0.1 eV lower in 11 of 46 repeated cases (by up to 1.33 eV). Those repeats were made without any deeper search. On halides, slabs with 1.5 to 2.1 times the atoms changed 12 cases' energies by 0.076 eV on average (2.1% of their mean size), and by at most 0.22. VASP, on the same structures and where it found the same total moments, changed 26 cases' energies by 0.035 eV on average (1.3% of their mean size), and by at most 0.18. A finer k-mesh changed 24 cases' energies by 0.007 eV on average (0.2% of their mean size), and by at most 0.08.", "With two or more ligands on the atom, one search alone can miss a far lower form. ", "Molecules and crystals passed our check of the changes between like cases, against measured or tabulated enthalpies, which include the vibrations that these energies lack. r²SCAN+rVV10's mean errors, with their shares of the enthalpies' mean size, were 0.17 eV (5%) for 19 sublimations of halides, 0.10 eV (9%) for 13 gaseous dimers and adducts, 0.31 eV (33%) for 9 gas reactions that each exchange two to four F for Cl (half of it from InF₃ alone) and 0.33 eV (35%) for 4 reactions that form gaseous acetylacetonates. In the first two groups its values mostly lie above the enthalpies. On r²SCAN+rVV10's structures the four shares were 4, 8, 50 and 52% in HSE06-D3(BJ); 11, 10, 39 and 46% in rev-vdW-DF2; 43, 42, 41 and 53% in RPBE; 4, 5, 35 and 24% in ωB97M-V.", "Energies are electronic ones, extrapolated to no smearing, with no zero-point, thermal or entropy terms and no spin–orbit coupling. They hold for this slab and coverage, and the slab's size wasn't varied for this case.", "These are differences between minima. No barrier was calculated, nor any decomposition of the ligands, and each gas is the one written molecule, though some would condense or form larger ones."], "values": [{"quantity": "energy to take up the last ligand", "definition": "[the surface with 1 NMe₃ on its Ga atom] + NMe₃ → [the surface with 2 NMe₃ on its Ga atom]", "eV": {"r²SCAN+rVV10": 0.69, "HSE06-D3(BJ)": 0.51, "rev-vdW-DF2": 0.28, "RPBE": 0.04, "ωB97M-V": 0.61}, "agreement": "The 4 methods with dispersion agree on the sign, and span 0.41 eV, or 59% of r²SCAN+rVV10's value. RPBE, without dispersion, has the same sign as r²SCAN+rVV10."}, {"quantity": "energy for the atom to leave with its ligands", "definition": "[the surface with 2 NMe₃ on its Ga atom] → [the surface without its Ga atom and 3 F] + GaF₃(NMe₃)₂", "eV": {"r²SCAN+rVV10": 2.97, "HSE06-D3(BJ)": 2.74, "rev-vdW-DF2": 2.48, "RPBE": 0.99, "ωB97M-V": 2.94}, "agreement": "The 4 methods with dispersion agree on the sign, and span 0.49 eV, or 16% of r²SCAN+rVV10's value. RPBE, without dispersion, has the same sign as r²SCAN+rVV10."}, {"quantity": "energy for the atom to leave as its plain halide", "definition": "[the starting surface] → [the surface without its Ga atom and 3 F] + GaF₃", "eV": {"r²SCAN+rVV10": 4.76, "HSE06-D3(BJ)": 4.23, "rev-vdW-DF2": 3.73, "RPBE": 2.28, "ωB97M-V": 4.55}, "agreement": "The 4 methods with dispersion agree on the sign, and span 1.03 eV, or 22% of r²SCAN+rVV10's value. RPBE, without dispersion, has the same sign as r²SCAN+rVV10."}, {"quantity": "energy of the whole removal from this site", "definition": "[the starting surface] + 2 NMe₃ → [the surface without its Ga atom and 3 F] + GaF₃(NMe₃)₂", "eV": {"r²SCAN+rVV10": 1.56, "HSE06-D3(BJ)": 1.38, "rev-vdW-DF2": 0.97, "RPBE": 0.51, "ωB97M-V": 1.48}, "agreement": "The 4 methods with dispersion agree on the sign, and span 0.59 eV, or 38% of r²SCAN+rVV10's value. RPBE, without dispersion, has the same sign as r²SCAN+rVV10."}, {"quantity": "energy of the vacancy's healing", "definition": "[the surface without its Ga atom and 3 F] → [the surface without its Ga atom and 3 F, with its other metal atoms free to change sites]", "eV": {"r²SCAN+rVV10": -1.06, "HSE06-D3(BJ)": -1.05, "rev-vdW-DF2": -1.06, "RPBE": -1.36, "ωB97M-V": -1.1}, "agreement": "The 4 methods with dispersion agree on the sign, and span 0.05 eV, or 5% of r²SCAN+rVV10's value. RPBE, without dispersion, has the same sign as r²SCAN+rVV10."}, {"quantity": "energy of the whole removal from the bulk crystal", "definition": "[one Ga atom's share of the bulk crystal] + 2 NMe₃ → GaF₃(NMe₃)₂", "eV": {"r²SCAN+rVV10": -0.27, "HSE06-D3(BJ)": -0.32, "rev-vdW-DF2": -0.55, "RPBE": -0.63, "ωB97M-V": -0.32}, "agreement": "The 4 methods with dispersion agree on the sign, and span 0.28 eV, or 104% of r²SCAN+rVV10's value. RPBE, without dispersion, has the same sign as r²SCAN+rVV10."}], "notes": ["In the search for the surface with 2 NMe₃ on its Ga atom, the learned potential met a form 2.63 eV below the given one, in which a ligand was no longer bonded to the reacting atom, and which DFT didn't calculate. That form was passed over, so the state may be metastable.", "With 2 NMe₃, the Ga atom has moved 4.8 Å from its site, and is already partly removed.", "In r²SCAN+rVV10 the last NMe₃'s uptake costs energy. Only forms that hold it on this Ga atom were counted, so that state may be a forced one, whose energy includes the cost of opening the site, or a lower form was missed. The bonds that tie the atom to the surface fall from 5 to 2.", "The energies of leaving and removal are to the vacancy at the atom's own site. Adding the energy of healing gives them once its neighbours have moved."], "states": {"about": "All of these are r²SCAN+rVV10's, unless a key names another method. An atom's number is its place in the cell, and a bonded neighbour is any atom within about 1.3 times the sum of the covalent radii. A slab's gap and edges are those of the whole thin slab at its k-points, surface states and underside included, so they aren't the material's own. Where a molecule has no bound empty level, its LUMO is a state of its box. The dipole is the whole cell's, and is positive where its positive end is on top. Numbers differ from state to state. Positions are those of the reacting atom, its ligands and their bonded neighbours, or of the atoms around a vacancy, with the vacuum along +z.", "each": [{"state": "the starting surface", "formula": "Ga₄₈F₁₄₄", "bonded_neighbours_Å": {"Ga44": "F173 1.83, F96 1.84, F172 1.84, F171 1.85, F175 1.85"}, "bonds_that_tie_it_to_the_surface_Å": {"Ga44": [1.83, 1.84, 1.84, 1.85, 1.85]}, "bader_charges_e": {"Ga44": 2.23}, "gap_eV": {"r²SCAN+rVV10": 4.49, "HSE06-D3(BJ)": 6.03}, "band_edges_from_the_vacuum_eV": {"r²SCAN+rVV10": {"highest_filled": -10.25, "lowest_empty": -5.76}, "HSE06-D3(BJ)": {"highest_filled": -11.43, "lowest_empty": -5.4}}, "dipole_e_Å": 0.0, "positions_Å": "Ga44 1.17 7.77 14.68; F96 -0.48 7.32 15.37; F171 2.97 8.10 14.45; F172 1.01 9.45 15.44; F173 0.60 8.18 12.99; F175 1.55 5.98 14.48"}, {"state": "the surface with 1 NMe₃ on its Ga atom", "formula": "Ga₄₈C₃H₉NF₁₄₄", "bonded_neighbours_Å": {"Ga44": "F96 1.88, F172 1.89, F171 1.89, F175 1.91, F173 2.02, N193 2.08"}, "bonds_that_tie_it_to_the_surface_Å": {"Ga44": [1.88, 1.89, 1.89, 1.91, 2.02]}, "ligands'_bonds_to_metal_atoms_Å": ["NMe₃: N193–Ga44 2.08"], "rise_from_its_starting_place_Å": 0.48, "bader_charges_e": {"Ga44": 2.14, "N193": -1.1, "sum over the ligands": 0.25}, "gap_eV": {"r²SCAN+rVV10": 4.05, "HSE06-D3(BJ)": 5.14}, "dipole_e_Å": 0.96}, {"state": "the surface with 2 NMe₃ on its Ga atom", "formula": "Ga₄₈C₆H₁₈N₂F₁₄₄", "other_starts_relaxed_by_dft_lie_higher_by_eV": [0.08, 0.12, 0.94, 4.55, 4.55], "bonded_neighbours_Å": {"Ga44": "F184 1.77, F171 1.91, F183 1.93, N206 2.09, N193 2.09"}, "bonds_that_tie_it_to_the_surface_Å": {"Ga44": [1.91, 1.93]}, "ligands'_bonds_to_metal_atoms_Å": ["NMe₃: N193–Ga44 2.09", "NMe₃: N206–Ga44 2.09"], "rise_from_its_starting_place_Å": 3.34, "bader_charges_e": {"Ga44": 1.99, "N193": -1.08, "N206": -1.09, "sum over the ligands": 0.5}, "gap_eV": {"r²SCAN+rVV10": 4.28, "HSE06-D3(BJ)": 5.35}, "band_edges_from_the_vacuum_eV": {"r²SCAN+rVV10": {"highest_filled": -7.74, "lowest_empty": -3.46}, "HSE06-D3(BJ)": {"highest_filled": -8.44, "lowest_empty": -3.09}}, "dipole_e_Å": 2.67, "positions_Å": "Ga44 -0.81 4.89 18.02; F171 -1.88 4.24 16.58; F183 0.59 4.66 16.71; F184 -0.20 3.59 19.04; N193 0.26 6.58 18.61; C194 1.10 6.08 19.74; C195 -0.53 7.75 19.09; C196 1.21 7.11 17.57; H197 0.46 5.75 20.56; H198 1.75 6.89 20.08; H199 1.69 5.24 19.41; H200 0.16 8.50 19.47; H201 -1.10 8.16 18.27; H202 -1.19 7.45 19.90; H203 1.96 6.36 17.33; H204 0.66 7.38 16.67; H205 1.70 8.00 17.98; N206 -2.64 4.93 19.03; C207 -3.57 5.98 18.56; C208 -3.29 3.60 18.81; C209 -2.42 5.04 20.49; H210 -3.73 5.88 17.49; H211 -3.17 6.97 18.76; H212 -4.54 5.87 19.06; H213 -3.65 3.53 17.79; H214 -4.13 3.52 19.49; H215 -2.57 2.81 19.00; H216 -1.76 4.24 20.81; H217 -3.38 4.96 21.00; H218 -1.98 6.01 20.75"}, {"state": "NMe₃", "formula": "C₃H₉N", "bader_charges_e": {"N1": -1.03}}, {"state": "the surface without its Ga atom and 3 F", "formula": "Ga₄₇F₁₄₁", "other_starts_relaxed_by_dft_lie_higher_by_eV": [0.08, 0.1, 0.12, 0.19], "bonded_neighbours_Å": {"F170": "Ga40 1.77", "F172": "Ga44 1.72", "F95": "Ga15 1.73", "Ga47": "F180 1.72, F158 1.84, F173 1.89, F166 1.92, F76 1.93", "Ga44": "F172 1.72, F168 1.85, F169 1.89, F98 1.91, F171 1.92", "Ga45": "F179 1.72, F140 1.83, F127 1.86, F148 1.94, F167 1.97", "Ga31": "F174 1.86, F138 1.87, F141 1.90, F139 1.91, F137 1.92, F140 1.94"}, "gap_eV": {"r²SCAN+rVV10": 4.33, "HSE06-D3(BJ)": 5.87}, "dipole_e_Å": 0.64, "positions_Å": "Ga31 8.52 7.81 14.83; Ga44 1.09 4.17 14.93; Ga45 5.00 7.67 15.12; Ga47 1.45 11.27 14.92; F95 12.64 7.85 16.36; F170 0.66 8.26 12.97; F172 1.39 5.84 15.25"}, {"state": "GaF₃(NMe₃)₂", "formula": "GaC₆H₁₈N₂F₃", "bonded_neighbours_Å": {"Ga1": "F2 1.80, F4 1.80, F3 1.80, N18 2.11, N5 2.12"}, "bader_charges_e": {"Ga1": 2.03, "F2": -0.77, "F3": -0.77, "F4": -0.77, "N5": -1.08, "N18": -1.08}, "homo_lumo_gap_eV": {"r²SCAN+rVV10": 6.43, "HSE06-D3(BJ)": 6.94}, "positions_Å": "Ga1 8.42 9.40 9.47; F2 6.64 9.65 9.56; F3 9.41 10.36 8.31; F4 9.21 8.19 10.54; N5 8.13 7.91 8.00; C6 7.46 8.51 6.83; C7 7.31 6.83 8.56; C8 9.45 7.38 7.60; H9 6.50 8.92 7.16; H10 7.30 7.76 6.06; H11 8.08 9.32 6.45; H12 7.14 6.05 7.81; H13 7.81 6.42 9.43; H14 6.35 7.25 8.87; H15 10.05 8.20 7.20; H16 9.94 6.96 8.47; H17 9.33 6.60 6.83; N18 8.70 10.89 10.94; C19 8.15 12.16 10.44; C20 10.15 11.03 11.20; C21 8.01 10.49 12.17; H22 8.67 12.43 9.52; H23 8.29 12.95 11.19; H24 7.09 12.03 10.24; H25 10.54 10.08 11.55; H26 10.65 11.31 10.28; H27 10.32 11.80 11.96; H28 8.14 11.25 12.95; H29 8.41 9.54 12.51; H30 6.95 10.37 11.95"}, {"state": "GaF₃", "formula": "GaF₃", "bonded_neighbours_Å": {"Ga1": "F4 1.72, F2 1.72, F3 1.72"}, "bader_charges_e": {"Ga1": 2.07, "F4": -0.69}}, {"state": "the surface without its Ga atom and 3 F, with its other metal atoms free to change sites", "formula": "Ga₄₇F₁₄₁", "other_starts_relaxed_by_dft_lie_higher_by_eV": [0.74, 0.94, 0.95, 1.15, 1.26], "bonded_neighbours_Å": {"F172": "Ga45 1.95, Ga44 1.96", "Ga45": "F95 1.85, F170 1.86, F169 1.90, F172 1.95, F97 1.98, F96 1.99", "F169": "Ga45 1.90, Ga47 1.97", "F170": "Ga45 1.86, Ga40 1.89", "F95": "Ga45 1.85, Ga15 1.92", "Ga15": "F174 1.71, F179 1.89, F99 1.90, F177 1.91, F95 1.92", "Ga31": "F139 1.72, F138 1.84, F137 1.90, F166 1.91, F127 2.01", "Ga16": "F102 1.85, F101 1.87, F100 1.89, F177 1.90, F99 1.91, F98 1.93"}, "gap_eV": {"r²SCAN+rVV10": 4.44, "HSE06-D3(BJ)": 5.98}, "dipole_e_Å": 0.3}]}, "run_times": ["r²SCAN+rVV10 relaxation in our DFT code, with the learned potential PET-MAD choosing the steps, 19 runs (188 to 218 atoms): 59 to 800 s each on 16 vCPUs (AMD EPYC, AMD EPYC 9755, Intel Xeon, Intel Xeon 6975P-C).", "r²SCAN+rVV10 single point in our DFT code, with a search for lower electronic states, 19 runs (188 to 218 atoms): 98 to 469 s each on 16 vCPUs (AMD EPYC, AMD EPYC 9755, Intel Xeon, Intel Xeon 6975P-C).", "search for low forms with the learned potential PET-MAD and D3(BJ), 7 runs (188 to 218 atoms): 2,204 to 10,776 s each on 16 vCPUs (AMD EPYC, Intel Xeon).", "search for low forms with the learned potential PET-MAD and D3(BJ) (192 atoms): 2,441 s on 32 vCPUs (Intel Xeon).", "rev-vdW-DF2 single point in our DFT code, with a search for lower electronic states, 5 runs (188 to 218 atoms): 71 to 296 s each on 16 vCPUs (AMD EPYC, AMD EPYC 9755).", "RPBE single point in our DFT code, with a search for lower electronic states, 5 runs (188 to 218 atoms): 50 to 240 s each on 16 vCPUs (AMD EPYC, AMD EPYC 9755, Intel Xeon).", "HSE06-D3(BJ) single point in our DFT code, with a search for lower electronic states, 2 runs (188 to 192 atoms): 20 to 21 s each on one H200.", "ωB97M-V single point in our DFT code, with a search for lower electronic states (192 atoms): 58 s on one H200.", "HSE06-D3(BJ) single point in our DFT code, with a search for lower electronic states (205 atoms): 1,164 s on 16 vCPUs (AMD EPYC 9755).", "a run of our DFT code that needed more memory (205 atoms): 753 s on 16 vCPUs (AMD EPYC 9755).", "ωB97M-V single point in our DFT code, with a search for lower electronic states, 4 runs (188 to 218 atoms): 59 to 77 s each on one H100.", "HSE06-D3(BJ) single point in our DFT code, with a search for lower electronic states, 2 runs (188 to 218 atoms): 21 to 26 s each on one H100.", "search for a molecule's low forms with the learned potential OrbMol-v2, 3 runs (4 to 30 atoms): 15 to 247 s each on 8 vCPUs (AMD EPYC).", "r²SCAN+rVV10 relaxation of a molecule in our DFT code, with the learned potential OrbMol-v2 choosing the steps, 3 runs (4 to 30 atoms): 16 to 58 s each on 16 vCPUs (AMD EPYC).", "r²SCAN+rVV10 single point of a molecule in our DFT code, with a search for lower electronic states, 2 runs (4 to 13 atoms): 29 to 40 s each on 8 vCPUs (AMD EPYC).", "rev-vdW-DF2 single point of a molecule in our DFT code, with a search for lower electronic states, 2 runs (4 to 13 atoms): 20 to 22 s each on 8 vCPUs (AMD EPYC).", "RPBE single point of a molecule in our DFT code, with a search for lower electronic states, 2 runs (4 to 13 atoms): 10 to 11 s each on 8 vCPUs (AMD EPYC).", "HSE06-D3(BJ) single point of a molecule in our DFT code, with a search for lower electronic states, 2 runs (4 to 13 atoms): 23 to 30 s each on 8 vCPUs (AMD EPYC).", "ωB97M-V single point of a molecule in our DFT code, with a search for lower electronic states, 2 runs (4 to 13 atoms): 61 to 89 s each on 8 vCPUs (AMD EPYC).", "r²SCAN+rVV10 single point of a molecule in our DFT code, with a search for lower electronic states (30 atoms): 166 s on 16 vCPUs (Intel Xeon).", "rev-vdW-DF2 single point of a molecule in our DFT code, with a search for lower electronic states (30 atoms): 75 s on 16 vCPUs (Intel Xeon).", "RPBE single point of a molecule in our DFT code, with a search for lower electronic states (30 atoms): 32 s on 16 vCPUs (Intel Xeon).", "HSE06-D3(BJ) single point of a molecule in our DFT code, with a search for lower electronic states (30 atoms): 12 s on one H100.", "ωB97M-V single point of a molecule in our DFT code, with a search for lower electronic states (30 atoms): 22 s on one H100.", "r²SCAN+rVV10 single point of the bulk crystal in our DFT code, with a search for lower electronic states (8 atoms): 5 s on 16 vCPUs (AMD EPYC).", "rev-vdW-DF2 single point of the bulk crystal in our DFT code, with a search for lower electronic states (8 atoms): 5 s on 16 vCPUs (AMD EPYC).", "RPBE single point of the bulk crystal in our DFT code, with a search for lower electronic states (8 atoms): 4 s on 16 vCPUs (AMD EPYC).", "HSE06-D3(BJ) single point of the bulk crystal in our DFT code, with a search for lower electronic states (8 atoms): 56 s on 16 vCPUs (AMD EPYC).", "ωB97M-V single point of the bulk crystal in our DFT code, with a search for lower electronic states (8 atoms): 18 s on one H200."]}